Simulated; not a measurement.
{"formula": "CuGaTeSe", "space_group": "Cc", "property": "point defect", "of": {"defect": "Mg on Ga's site"}, "method": {"name": "HSE06 supercell at one k-point, with the atoms held where r²SCAN+rVV10 left them after a search in PBEsol, and corrected for its size", "program": "VASP 6.6.1, with our DFT code for the band gap and the permittivities, and pydefect 0.10.1 for the correction"}, "notes": ["Charges from +1 to −1 were calculated, in a supercell of 48 atoms whose images lie 10.8 Å apart. There, at one mean-value k-point, away from Γ, VASP relaxed eight defect structures with PBEsol, and then, with r²SCAN+rVV10, the best at each charge that the defect held. A relaxation stops, often at its first step in the second functional, once it is predicted to gain under 4 meV more in the first or 8 meV in the second, and that gain is counted. One that runs out of steps may have up to 50 meV left. The size correction (after Kumagai and Oba) uses a static permittivity of 12.4 to 13.5 by axis.", "Only the nearest neighbours are listed, so longer bonds may be left out.", "A shallow level's depth isn't the hybrid's own, since the model takes its mass and permittivity from the study in r²SCAN.", "The remaining notes are on the crystal's structure and ground state.", "r²SCAN+rVV10 puts Cu's and Ag's filled d levels too high, so such a compound's gap is typically 0.6 to 1.1 eV too narrow, and can close."], "caution": "Some of these results are doubtful; see the notes after them.", "structure": {"cell": {"a": 8.189, "b": 8.187, "c": 7.026, "beta": 125.01}, "sites": [["Cu", "4a", 0, 0.138, 0], ["Ga", "4a", 0.0242, 0.3854, 0.4995], ["Te", "4a", 0.1337, 0.1195, 0.7503], ["Se", "4a", 0.1417, 0.3725, 0.2492]], "relaxed_in": "r²SCAN+rVV10", "starting_structure": "a calculated one from the Open Quantum Materials Database"}, "values": {"host_band_gap_eV": 1.36, "stable_charges": [0, -1], "transition_levels": [{"charges": "0/-1", "above_valence_band_eV": 0.04, "below_conduction_band_eV": 1.32, "kind": "shallow acceptor"}]}, "ground_state": {"method": "r²SCAN+rVV10", "program": "our DFT code", "energy_above_hull_meV_per_atom": 14, "magnetic_order": "none"}, "notes_on_the_results": {"notes": ["VASP then ran HSE06 on two of the defect's structures and on the perfect cell, with the atoms held. Those are the states that were stable in r²SCAN or might become so, and the hybrid hasn't tested any other charge. The valence-band top is the perfect cell's highest level, moved by r²SCAN's step from its k-point to the true top, and the gap of 1.4 eV is HSE06's by our DFT code. These values leave out spin–orbit coupling, which narrows the ground state's gap by 0.08 eV.", "As the Fermi level rises through the gap, the defect's charge goes from 0 to −1. (0/−1) is shallow: no deeper state of its hole was found, and a hydrogen-like model with a calculated band mass of 0.41 free-electron masses binds it by roughly 0.035 eV. No positive state was found to be stable in the gap.", "Counting from the valence-band top, the study from r²SCAN+rVV10's energies, in the same gap, has (0/−1) shallow, about 0.035 eV from the valence-band top by a hydrogen-like model.", "At a charge of −1, it has 2 Se at 2.51 Å and 2 Te at 2.72 Å, where Ga had 2 Se at 2.45 Å and 2 Te at 2.62 Å.", "In HSE06 some of the charge is in a band at a charge of 0, so that state is left out.", "These further numbers aren't settled. A state at a charge of 0 isn't counted, since some of the charge is in a band. If it is counted, then by HSE06's own states, at 0 and −1, (0/−1) lies 0.07 eV above the valence-band top. The energy of so spread a hole depends on the cell. At its one k-point, the perfect crystal's highest filled level lies 0.21 eV below the valence-band top, and the hole gains up to 0.11 eV by exchange with itself."], "on_the_method": {"known_error": "Only two deep acceptors' levels were checked, which were 0.06 and 0.13 eV deeper than measured."}}, "run_times": {"this_property": ["Our DFT code, r²SCAN single point, 2 runs (8 atoms): 7 s (60 k-points) and 16 s (200 k-points) on 4 vCPUs (AMD EPYC).", "Our DFT code, r²SCAN single point with band energies (8 atoms, 128 k-points, bands at 172 k-points): 19 s on 16 vCPUs (AMD EPYC).", "Our DFT code, r²SCAN single point with band energies (8 atoms, 128 k-points, bands at 5 k-points): 12 s on 4 vCPUs (AMD EPYC).", "Our DFT code, HSE06 single point with band energies (8 atoms, 75 k-points, bands at 2 k-points): 2.0 min on 16 vCPUs (AMD EPYC).", "Our DFT code, r²SCAN single point with band energies (8 atoms, 100 k-points, bands at 4 k-points): 14 s on 4 vCPUs (AMD EPYC).", "Our DFT code, r²SCAN DFPT Γ-point phonons, permittivity and Born charges with their ground state (8 atoms, 200 k-points, further k-points of its own for the field's response): 4.8 min on 16 vCPUs (AMD EPYC).", "pydefect, finite-size charge corrections, 8 runs: 2 to 3 s each on 4 vCPUs, summing to 18 s.", "Its runs, timed or not, include those on the perfect crystal, and the semilocal search for the defect's structures."]}}